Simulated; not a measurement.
{"formula": "Na4HgP2", "space_group": "R-3m", "property": "band gap under pressure", "method": {"name": "r²SCAN+rVV10, from cells of slightly less and more volume with the shape and atoms relaxed, at 0 K", "program": "dft", "known_error": "In our tests of r²SCAN on nine mostly stiff crystals without moments, the gap's dE/d ln V was on average 1.0 eV from the measured one and its dE/dP 7 meV per GPa, though a soft crystal's error per GPa can be many times that."}, "notes": ["The slopes leave out spin–orbit coupling, which can change them.", "The remaining notes are on the crystal's structure and ground state.", "Without spin–orbit coupling, a narrow gap in r²SCAN+rVV10 of a compound of Sb, Te, Hg or Tl can be too wide as well as too narrow."], "values": {"gap_slope_with_pressure_meV_per_GPa": -64.9, "gap_slope_with_log_volume_eV": 1.74, "least_direct_gap_slope_with_log_volume_eV": -2.38, "hydrostatic_bulk_modulus_GPa": 26.8}, "structure": {"cell": {"a": 4.949, "c": 25.442}, "sites": [["Na", "6c", 0, 0, 0.2066], ["Na", "6c", 0, 0, 0.4019], ["Hg", "3a", 0, 0, 0], ["P", "6c", 0, 0, 0.0937]], "relaxed_in": "r²SCAN+rVV10", "starting_structure": "a measured one from the Crystallography Open Database"}, "ground_state": {"method": "r²SCAN+rVV10", "program": "dft", "energy_above_hull_meV_per_atom": 0, "band_gap_eV": 1.17, "band_gap_with_spin_orbit_eV": 1.11, "magnetic_order": "none"}, "notes_on_the_results": {"notes": ["With 2% less and more volume (steps of 0.02 in ln V), and the shape and atoms relaxed, the pressure changes by +0.56 and −0.51 GPa, which is a bulk modulus of 26.8 GPa. Each 1% of volume changes a by 0.38% and c by 0.25%.", "The r²SCAN+rVV10 gap changes by −36 meV when squeezed and by +34 meV when stretched, so dE/d ln V is 1.74 eV and dE/dP is −64.9 meV per GPa.", "The least direct gap changes by +47 meV when squeezed and by −48 meV when stretched, so its dE/d ln V is −2.38 eV and its dE/dP is 88.6 meV per GPa."]}, "run_times": {"this_property": ["r²SCAN+rVV10 relaxation in a fixed cell, 5 runs (7 atoms, 256 k-points): from 6 s (1 step) to 9 s (2 steps) on 16 vCPUs (AMD EPYC), summing to 38 s.", "r²SCAN+rVV10 single point with band energies, 3 runs (7 atoms, 50 k-points, bands at 26 k-points): 8 s each on 4 vCPUs (AMD EPYC), summing to 24 s.", "Together these used 12 vCPU-minutes."]}}